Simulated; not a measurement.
{"formula": "BiCd3GaO6", "space_group": "R3m", "property": "electric field gradients and quadrupole couplings", "method": {"name": "r²SCAN", "program": "dft", "known_error": "In our tests on 74 crystals, 83 quadrupole couplings of various elements lay typically 10% from the measured ones, and within 25% four times in five, though small ones can be far off."}, "notes": ["The gradients are for atoms at rest. Vzz is the tensor's principal value of largest size. A coupling is the size of eQVzz/h, for the isotope's tabulated quadrupole moment Q (Stone, IAEA, INDC(NDS)-0833, 2021, and for Bi arXiv:2503.19488). A site's number counts its element's sites in the structure's order. The gradients are calculated with harder PAW data than usual, which can change the gradients at elements other than Bi by about a tenth.", "Spin–orbit coupling is left out, which can move the gradients at and beside Bi. In our tests it moved some heavy elements' by next to nothing, and Bi's in Bi₂Se₃ by over half.", "The remaining notes are on the crystal's structure and ground state.", "The gap of an oxide of Zn, Cd, In or tetravalent Sn in r²SCAN is often half the real one."], "values": {"sites": {"Bi": {"Vzz_1e21_V_per_m2": 15.9, "asymmetry": 0.0, "Vzz_axis": "along c", "isotope": "209Bi", "quadrupole_coupling_size_MHz": 162, "highest_NQR_line_MHz": 27.0}, "Cd1": {"Vzz_1e21_V_per_m2": -2.36, "asymmetry": 0.0}, "Cd2": {"Vzz_1e21_V_per_m2": -1.97, "asymmetry": 0.0}, "Cd3": {"Vzz_1e21_V_per_m2": 0.98, "asymmetry": 0.0}, "Ga": {"Vzz_1e21_V_per_m2": -15.2, "asymmetry": 0.0, "isotope": "69Ga", "quadrupole_coupling_size_MHz": 62.8, "highest_NQR_line_MHz": 31.4}, "O1": {"Vzz_1e21_V_per_m2": -0.25, "asymmetry": 0.0, "isotope": "17O", "quadrupole_coupling_size_MHz": 0.155, "highest_NQR_line_MHz": 0.047}, "O2": {"Vzz_1e21_V_per_m2": -8.2, "asymmetry": 0.0, "isotope": "17O", "quadrupole_coupling_size_MHz": 5.08, "highest_NQR_line_MHz": 1.52}, "O3": {"Vzz_1e21_V_per_m2": 2.65, "asymmetry": 0.0, "isotope": "17O", "quadrupole_coupling_size_MHz": 1.64, "highest_NQR_line_MHz": 0.493}, "O4": {"Vzz_1e21_V_per_m2": 2.48, "asymmetry": 0.0, "isotope": "17O", "quadrupole_coupling_size_MHz": 1.53, "highest_NQR_line_MHz": 0.46}, "O5": {"Vzz_1e21_V_per_m2": 3.9, "asymmetry": 0.0, "isotope": "17O", "quadrupole_coupling_size_MHz": 2.41, "highest_NQR_line_MHz": 0.724}, "O6": {"Vzz_1e21_V_per_m2": 3.8, "asymmetry": 0.0, "isotope": "17O", "quadrupole_coupling_size_MHz": 2.35, "highest_NQR_line_MHz": 0.706}}}, "structure": {"cell": {"a": 3.607, "c": 44.142}, "sites": [["Bi", "3a", 0, 0, 0], ["Cd", "3a", 0, 0, 0.1416], ["Cd", "3a", 0, 0, 0.2573], ["Cd", "3a", 0, 0, 0.7428], ["Ga", "3a", 0, 0, 0.8661], ["O", "3a", 0, 0, 0.0919], ["O", "3a", 0, 0, 0.1994], ["O", "3a", 0, 0, 0.3067], ["O", "3a", 0, 0, 0.6932], ["O", "3a", 0, 0, 0.8234], ["O", "3a", 0, 0, 0.9087]], "relaxed_in": "r²SCAN", "starting_structure": "a calculated one, made by putting other elements into a structure from the Materials Project or the Crystallography Open Database and relaxing it with the learned potential PET-OMat"}, "ground_state": {"method": "r²SCAN", "program": "dft", "energy_above_hull_meV_per_atom": 100, "magnetic_order": "none"}, "notes_on_the_results": {"notes": ["By Löwdin's projections, Bi's p orbital along the axis of Vzz holds 0.52 electrons, and the two across it 0.54 each on average. These counts move charge from anions to cations, so they compare only between sites with like neighbours, and to about 0.03 electron. In our tests an imbalance of under 0.2 electron followed the gradient poorly."]}, "run_times": {"this_property": ["r²SCAN single point with electric field gradients (11 atoms, 200 k-points, 800 eV cutoff): 51 s on 4 vCPUs (Intel Xeon).", "r²SCAN single point (11 atoms, 200 k-points): 19 s on 4 vCPUs (Intel Xeon).", "Together these used 4.7 vCPU-minutes."]}}